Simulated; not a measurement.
{"formula": "CaLaBiTe", "space_group": "R3m", "property": "refractive index and optical absorption", "method": {"name": "r²SCAN with spin–orbit coupling, by independent particles, with the shift that would give HSE06's gap without the coupling, and without excitons, local fields or phonons", "program": "dft", "known_error": "In our tests it missed 15 measured gaps of compounds of Tl, Pb or Bi by 0.4 eV on average, mostly too low, and eight refractive indices were 4% too high."}, "notes": ["Each transition is smeared by 0.1 eV, which limits how well an onset is placed.", "The remaining notes are on the crystal's structure and ground state.", "The ground state's two gaps alone don't show whether spin–orbit coupling has inverted the bands.", "Without spin–orbit coupling, the gap in r²SCAN+rVV10 of a compound of Pb, Bi or Po can be far wider than the real one, as it is in PbTe and Bi₂Te₃.", "With spin–orbit coupling a gap in r²SCAN+rVV10 is usually too narrow, unless the bands are inverted, so it needn't be nearer the real one than the gap without."], "values": {"refractive_index_at_long_wavelengths": 3.3, "electronic_permittivity": 10.9, "refractive_index_at_589_nm": 3.32, "refractive_index_at_589_nm_by_polarisation": {"across c": 3.29, "along c": 3.39}, "birefringence_at_long_wavelengths": 0.095, "birefringence_at_589_nm": 0.099, "abbe_number": null, "onset_of_direct_absorption_at_1_per_μm_eV": 1.02, "onset_above_band_gap_eV": 0.81, "onset_of_direct_absorption_at_10_per_μm_eV": 1.52, "direct_absorption_at_589_nm_per_μm": 27, "efficiency_of_an_ideal_solar_cell_0.5_μm_thick_by_direct_absorption_percent": 1.0}, "structure": {"cell": {"a": 4.63, "c": 22.344}, "sites": [["Ca", "3a", 0, 0, 0], ["La", "3a", 0, 0, 0.4948], ["Bi", "3a", 0, 0, 0.7472], ["Te", "3a", 0, 0, 0.2498]], "relaxed_in": "r²SCAN+rVV10", "starting_structure": "a calculated one from the Alexandria database"}, "ground_state": {"method": "r²SCAN+rVV10", "program": "dft", "energy_above_hull_meV_per_atom": 68, "magnetic_order": "none"}, "notes_on_the_results": {"notes": ["Every transition is moved up by 0.21 eV, which without the coupling would make the least direct gap 1.38 eV, as in HSE06. The coupling narrows r²SCAN's least direct gap by 0.36 eV, to 0.80 eV, which the shift makes 1.02 eV. It narrows r²SCAN's band gap by 0.43 eV, and the same change turns the 0.64 eV in HSE06 into 0.21 eV.", "Up to 8 eV, the mean ε₂, smoothed by 0.1 eV, has peaks of 8.4 at 2.0 eV and 9.8 at 4.3 eV.", "Light of 589 nm lies above the direct gap, so the index there is the real part of a complex one, which we haven't tested and which can change fast with the wavelength. The mean index doesn't rise from 656 nm to 486, where it is 3.55 and 3.14, so it has no Abbe number.", "Sunlight (AM1.5G) offers 69.0 mA/cm² above the band gap of 0.21 eV, of which a film 500 nm thick on a mirror, with no reflection at its front, absorbs 46.9 by direct transitions. With only the radiative loss of a perfect absorber with that gap, a film's efficiency would be 1.0%. With so indirect a gap a real film also absorbs with a phonon's help, as silicon does, and could be far more efficient.", "Without the coupling, by the same functional and shift, absorption would reach 1 per μm at 1.38 eV, which is 0.74 eV above its band gap of 0.64 eV; at 589 nm the absorption would be 28 per μm and the index 3.76; a film's efficiency would be 10.8%.", "The coupling could be strong enough here to have inverted the bands, which this crystal's symmetry wouldn't show. If it has, this isn't an ordinary insulator's spectrum. r²SCAN misplaces the f levels of La, so the transitions from or to them are unreliable."]}, "run_times": {"this_property": ["r²SCAN single point, 2 runs (4 atoms): 7 s (64 k-points) and 9 s (256 k-points) on 4 vCPUs (AMD EPYC).", "r²SCAN single point with band energies, 2 runs (4 atoms, 196 k-points): 8 s (bands at 8 k-points) and 21 s (bands at 98 k-points) on 4 vCPUs (AMD EPYC).", "HSE06 single point with band energies (4 atoms, 108 k-points, bands at 1 k-point): 14 s on 16 vCPUs (AMD EPYC).", "r²SCAN+SOC single point with band energies (4 atoms, 108 k-points, with a search for the band edges over many further k-points): 8 s on 16 vCPUs (AMD EPYC).", "r²SCAN+SOC ground state and band symmetries (4 atoms, 6×6×6 k-mesh): 19 s on 16 vCPUs (AMD EPYC).", "r²SCAN+SOC single point with independent-particle optics (4 atoms, 256 k-points, 16,384-point k-mesh for the optics, 136 bands): 6.8 min on 16 vCPUs (AMD EPYC).", "r²SCAN single point with independent-particle optics (4 atoms, 256 k-points, 16,384-point k-mesh for the optics, 68 bands): 64 s on 16 vCPUs (AMD EPYC).", "r²SCAN single point with independent-particle optics (4 atoms, 256 k-points, 68 bands, k·p interpolation between the k-points): 43 s on 4 vCPUs (AMD EPYC).", "Together these used 2.4 vCPU-hours."]}}